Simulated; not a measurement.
{"formula": "Np2BrF6", "space_group": "C2/m", "property": "electric field gradients and quadrupole couplings", "method": {"name": "r²SCAN+U (U = 1 eV on Np)", "program": "dft", "known_error": "In our tests on 74 crystals, none a known magnet or with a U, 83 quadrupole couplings lay typically 10% from the measured ones, but small ones can be far off, and in four salts with nearly degenerate d orbitals Fe's Mössbauer splittings were mostly 1.6 to 3 times too large."}, "notes": ["The gradients are for atoms at rest. Vzz is the tensor's principal value of largest size. A coupling is the size of eQVzz/h, for the isotope's tabulated quadrupole moment Q (Stone, IAEA, INDC(NDS)-0833, 2021). A site's number counts its element's sites in the structure's order.", "Spin–orbit coupling is left out, which can move the gradients at and beside Np. In our tests it moved some heavy elements' by next to nothing, and Bi's in Bi₂Se₃ by over half.", "The gradients are those of the magnetic state, whose order, uneven filling of the orbitals or slight distortion can give a site a gradient or an asymmetry that the structure's symmetry forbids. Where it makes a site's atoms differ, the largest is given. An NQR line leaves out the hyperfine field of that order, which would split it.", "The remaining notes are on the crystal's structure and ground state.", "The ground state's moments on neptunium are the spins alone, without the orbital moments that spin–orbit coupling brings. The real moments on neptunium, and their order, may be quite different, or they may vanish.", "The ground state's two gaps alone don't show whether spin–orbit coupling has inverted the bands.", "r²SCAN+U can choose the wrong magnetic order, or give one to a crystal that really has none."], "caution": "The crystal's structure or ground state is in some doubt; see the notes after the results.", "structure": {"cell": {"a": 11.656, "b": 4.112, "c": 7.34, "beta": 124.49}, "sites": [["Np", "4i", 0.296, 0, 0.2931], ["Br", "2a", 0, 0, 0], ["F", "4i", 0.2064, 0, 0.5399], ["F", "4i", 0.2303, 0, 0.8923], ["F", "4i", 0.4953, 0, 0.6585]], "relaxed_in": "r²SCAN+U (U = 1 eV on Np)", "starting_structure": "a calculated one from the Alexandria database"}, "values": {"sites": {"Np": {"Vzz_1e21_V_per_m2": null}, "Br": {"Vzz_1e21_V_per_m2": 24.5, "asymmetry": 0.25, "Vzz_axis": "towards a neighbouring Np", "isotope": "79Br", "quadrupole_coupling_size_MHz": 183, "highest_NQR_line_MHz": 92.4}, "F1": {"Vzz_1e21_V_per_m2": -3.82, "asymmetry": 0.06}, "F2": {"Vzz_1e21_V_per_m2": -3.37, "asymmetry": 0.48}, "F3": {"Vzz_1e21_V_per_m2": 4.52, "asymmetry": 0.19}}}, "ground_state": {"method": "r²SCAN+U", "program": "dft", "energy_above_hull_meV_per_atom": 61, "magnetic_order": "ferromagnetic", "kind_of_order_is_decided_in_this_method": false}, "notes_on_the_results": {"notes": ["In 10²¹ V/m², Vzz comes out as +10.7 (asymmetry 0.43) at Np. That isn't given as a value, since the f shell may be partly filled, and this calculation can't be relied on for which of its orbitals are filled.", "By Löwdin's projections, Br's p orbital along the axis of Vzz holds 1.61 electrons, and the two across it 1.84 each on average. These counts move charge from anions to cations, so they compare only between sites with like neighbours, and to about 0.03 electron. In our tests such counts followed large changes of a gradient, but not always those of about 10%.", "The remaining notes are on the crystal's structure and ground state.", "The crystal's relaxation began in space group Immm with 9 atoms in the primitive cell, and didn't keep that symmetry.", "The magnetic order is undecided, since the lowest states are too close to rank with confidence.", "The electrons with a U may settle in several states, and this is the lowest that a search found in this cell. An order of f orbitals can distort a crystal far more here than it really does."]}, "run_times": {"this_property": ["r²SCAN+U single point with electric field gradients (9 atoms, 288 k-points, spin-polarised): 35 s on 16 vCPUs (Intel Xeon).", "r²SCAN+U single point (9 atoms, 288 k-points, spin-polarised): 33 s on 16 vCPUs (Intel Xeon).", "Together these used 18 vCPU-minutes."]}}